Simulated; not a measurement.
{"formula": "Y2Fe5B4", "space_group": "Fmmm", "property": "magnetocrystalline anisotropy and orbital moments", "method": {"name": "r²SCAN with spin–orbit coupling, in the projected form, by second variation, summed by tetrahedra, without the spins' canting", "program": "dft", "known_error": "On 20 ferromagnetic metals in our tests, given their measured structures and orders, it had the measured easy direction for 16 and the anisotropy constant within a factor of two for 10, but another order can reverse its sign. r²SCAN has no unique form for spins that can tilt. On 60 random magnets with small cells, in the DFT code but with smearing, older PAW data and coarser k-meshes, the spin–orbit part in its multicollinear form, which we trust less, differed from the projected form's by a median of 21%, and had the other sign for 6."}, "notes": ["The anisotropy field is 2K/M, the magnetic hardness is √(K/μ₀M²), and the bound on the energy product is for a coercivity as large as that field.", "The anisotropy is for 0 K, and includes the dipolar energy. We haven't tested the orbital moments against measurements.", "The remaining notes are on the crystal's structure and ground state.", "r²SCAN puts the magnetic metals Cr, Fe and Co too low in energy beside many of their compounds, so one that has been made can seem unstable, most of all where that element is among its competing phases.", "r²SCAN can give a metal moments that are too large, or that the real one lacks, and can choose the wrong order."], "caution": "The crystal's structure or ground state is in some doubt; see the notes after the results.", "values": {"anisotropy_constant_MJ_per_m3": 0.61, "anisotropy_energy_meV_per_magnetic_atom": 0.099, "easy_axis": "c", "hard_axis": "b", "direction_is_clear_of_the_k_point_error": true, "anisotropy_field_T": 3.4, "magnetic_hardness_parameter": 1.95, "bound_on_the_energy_product_kJ_per_m3": 40, "spin_magnetisation_T": 0.45, "orbital_moments_μB": {"spins along c": {"Y": 0.0, "Fe1": 0.066, "Fe2": 0.06, "Fe3": 0.016}, "spins along a": {"Y": -0.002, "Fe1": 0.035, "Fe2": 0.032, "Fe3": 0.017}}}, "structure": {"cell": {"a": 5.105, "b": 9.426, "c": 10.877}, "sites": [["Y", "8i", 0, 0, 0.3504], ["Fe", "4a", 0, 0, 0], ["Fe", "8e", 0.25, 0.25, 0], ["Fe", "8f", 0.25, 0.25, 0.25], ["B", "16m", 0, 0.1577, 0.1356]], "relaxed_in": "r²SCAN", "starting_structure": "a calculated one from the Open Quantum Materials Database"}, "ground_state": {"method": "r²SCAN", "program": "dft", "energy_above_hull_meV_per_atom": 55, "magnetic_order": "ferrimagnetic", "kind_of_order_is_decided_in_this_method": false}, "notes_on_the_results": {"notes": ["In the calculated order, spins are parallel out to 2.68 Å, and opposed in all of the Fe2–Fe3 pairs at 2.72 Å and in all at 3.73 Å. An element's sites are numbered as they come in the structure. The real crystal's pattern can be another.", "Spin–orbit coupling is added to the collinear state by second variation. In r²SCAN the spin moments within atomic spheres are Y −0.08, Fe1 2.24, Fe2 2.30, Fe3 −0.67 μB.", "The easiest direction is c. Spins along a cost 0.099 meV per magnetic atom more, and along b, the hardest, 0.109. The barrier between the first two is K = 0.61 MJ/m³, to within about 0.01 from the k-points and how they are summed.", "In meV per magnetic atom, the energy along a less that along c is made of +0.138 from spin–orbit coupling in second variation with smearing, −0.001 from removing the smearing and −0.038 from the dipolar fields between the atoms (without a sample's shape). Half the change in each element's spin–orbit energy is Y +0.001, Fe +0.134, B +0.000. That splits what two elements cause together equally between them, and would add up to the first part if second order were exact.", "Orbital moments are means over a site's atoms, projected on orthogonalised (Löwdin) atomic orbitals, in second variation, and positive where parallel to the atom's spin.", "The dipolar part is summed over the spin density of the run without spin–orbit coupling. It leaves out each atom's field on itself, taking an atom to be all the points that lie nearest to it. With touching spheres as the atoms, it would be −0.034 meV per magnetic atom, in place of −0.038.", "In its projected form, r²SCAN sees the spin density only along the direction that is being tested, so a tilt of the spins away from that direction has no exchange field. Symmetry lets the spins cant when they lie along some of these directions. The projected form leaves out the energy of that canting, which can exceed the whole anisotropy, and reverse its sign.", "The finest k-mesh has 2,880 points. The directions' energies are summed on it by tetrahedra, which have no smearing but converge more slowly with the k-mesh. The density, the spin and orbital moments and the elements' shares have a Gaussian smearing of 0.1 eV. The PAW data and the cutoff, of 561 eV, are the defaults of the DFT code.", "The remaining notes are on the crystal's structure and ground state.", "The magnetic order is undecided, since the lowest states are too close to rank with confidence."]}, "run_times": {"this_property": ["r²SCAN single point (11 atoms, 360 k-points, spin-polarised): 37 s on 4 vCPUs (Intel Xeon).", "NumPy and SciPy, dipolar sum over the spin density: 8 s on 4 vCPUs (Intel Xeon).", "r²SCAN single point with force-theorem magnetic anisotropy, continued from the converged state (11 atoms, 360 k-points, 2,880-point k-mesh for the non-self-consistent bands, spin-polarised): 3.9 min on 4 vCPUs (Intel Xeon).", "Together these used 19 vCPU-minutes."]}}